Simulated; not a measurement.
{"material": "amorphous As₂₈Sb₂₃Se₂₅Te₂₄", "family": "infrared chalcogenide glasses", "design": {"base": "As", "second": "Se", "second_percent": 25, "third": "Sb", "third_percent": 23, "fourth": "Te", "fourth_percent": 24}, "nominal_atomic_percent": {"As": 28.0, "Sb": 23.0, "Se": 25.0, "Te": 24.0}, "method": "One cell of this glass, which learned potentials quenched from the melt and DFT then relaxed. One cell's values scatter about the glass's. The melts were cooled under a load, which was chosen to bring six trial glasses near their measured densities. So fast a quench leaves more disorder than a real glass has, and the composition may really crystallise or unmix. VASP then calculated the cells in r²SCAN+rVV10 at one k-point, without spin. A cell counts as relaxed if no force is over 0.15 eV/Å. A learned potential proposes how the ions follow a strain or a field, and directions in which it slides are pinned. That can leave one cell's modulus a fifth too high. The moduli are Voigt's averages, an upper bound. Neighbours are counted within 0.4 Å of the sum of their covalent radii but not across four-membered rings, and their means are over the atoms. The mean bond length averages each kind of bond's median. The formation energy is from the elements' crystals and molecules, whose runs had their own cutoff and k-meshes, with no correction. The electrons' responses are plain r²SCAN's. The spectrum is of independent electrons on a finer mesh, with the empty bands raised by HSE06's shift. Tauc's line is fitted where α is 100,000 to 400,000 per cm. The index is at 1550 nm, from that spectrum alone. The index leaves out the defects' absorption, below the Tauc gap or under 0.25 eV in r²SCAN. A nearly gapless cell's index can be a fifth from the others'.", "check_against_measurements": {"summary": "Against measurements on chalcogenide films and glasses, this method's mean error, and its root-mean-square error in a change, were: density 3% low and 4% (32 cases, and 1 with no value); Young's modulus 14% low and 20% (32 cases); index 7% high and 11% (18 cases); dielectric constant κ 4% high and 24% (8 cases, and 2 with no value); Tauc gap 22% low and 29% (27 cases). Over amorphous materials of all sorts, they were 1% high and 2% for 50 bond lengths, and 1% high and 13% for 53 coordination numbers. Between like materials the Tauc gap did no better than predicting no change. There were too few cases to judge dielectric constant κ. No formation energy or thermal conductivity was compared.", "properties": {"density": {"bar": "met", "least_change_taken_as_resolved": "10%"}, "Young's modulus": {"bar": "missed, with an error in a change of 20%, against a bar of 13% and 44% for predicting no change", "least_change_taken_as_resolved": "22%"}, "refractive index": {"bar": "missed, with an error in a change of 11%, against a bar of 3.5% and 22% for predicting no change", "least_change_taken_as_resolved": "13%"}, "mean bond length": {"bar": "missed, with an error in a change of 2.7% among films, against a bar of 2% and 22% for predicting no change", "least_change_taken_as_resolved": "4%"}, "mean coordination number": {"bar": "missed, with an error in a change of 13% (15% among films), against a bar of 10% and 69% for predicting no change", "least_change_taken_as_resolved": "17%"}}, "failed": {"Tauc gap, between like materials": "an error in a change of 29%, against a bar of 9% and 24% for predicting no change"}}, "atoms_in_the_cell": {"As": 29, "Sb": 23, "Se": 25, "Te": 24}, "density_g_per_cm3": 5.307, "youngs_modulus_gpa": 19.422, "mean_coordination": 2.614, "mean_bond_length_angstrom": 2.661, "formation_energy_ev_per_atom": -0.012, "bulk_modulus_gpa": 17.903, "shear_modulus_gpa": 7.361, "failures": [], "structure_from_the_learned_potential": {"cubic_cell_side_angstrom": 14.523, "positions_angstrom": {"As": [[9.36, 6.499, 2.502], [7.669, 13.273, 5.572], [14.177, 2.166, 12.737], [8.528, 6.607, 11.525], [8.489, 7.884, 8.117], [10.107, 7.798, 9.985], [1.42, 11.943, 12.072], [5.0, 4.268, 6.722], [7.277, 5.956, 3.677], [9.687, 11.327, 9.642], [4.427, 7.852, 5.037], [5.139, 7.27, 10.515], [5.3, 4.081, 13.317], [8.291, 8.013, 0.905], [7.779, 1.962, 11.871], [7.143, 6.318, 9.454], [1.699, 2.375, 6.22], [6.293, 9.019, 1.97], [3.623, 7.463, 8.585], [5.379, 6.701, 7.033], [6.73, 8.322, 4.294], [7.467, 8.514, 12.67], [9.143, 14.311, 1.532], [13.344, 7.56, 0.828], [2.582, 4.655, 6.615], [11.036, 12.249, 6.505], [9.731, 13.409, 8.27], [7.25, 2.962, 1.885], [5.558, 12.259, 6.456]], "Sb": [[9.586, 10.364, 12.826], [11.519, 10.078, 8.081], [1.147, 9.8, 8.954], [12.405, 3.254, 8.662], [3.868, 11.774, 0.561], [14.296, 11.922, 2.865], [13.678, 10.291, 12.387], [11.666, 14.266, 9.913], [3.975, 5.734, 3.455], [13.831, 3.357, 4.478], [1.201, 9.119, 5.444], [12.832, 7.458, 3.56], [1.275, 0.417, 2.636], [5.387, 14.47, 8.036], [7.579, 10.385, 8.329], [12.108, 1.085, 5.304], [10.783, 5.433, 6.048], [5.17, 14.456, 3.184], [12.908, 13.932, 0.143], [13.236, 5.988, 11.79], [11.061, 2.975, 1.163], [2.501, 0.821, 10.523], [2.224, 8.276, 0.657]], "Se": [[0.159, 13.867, 4.728], [8.142, 4.893, 5.594], [10.494, 2.776, 6.723], [13.396, 10.172, 4.572], [5.388, 1.926, 12.224], [7.158, 0.869, 0.68], [1.63, 12.922, 14.283], [9.75, 1.581, 3.066], [11.904, 12.222, 12.833], [11.834, 4.754, 3.414], [0.16, 3.047, 10.596], [11.897, 12.755, 2.256], [14.473, 8.041, 7.488], [4.983, 3.355, 1.081], [13.672, 4.857, 6.611], [1.951, 11.149, 6.858], [13.809, 1.822, 1.772], [10.721, 2.097, 10.456], [3.682, 9.868, 13.433], [9.109, 10.979, 5.845], [11.271, 6.026, 8.841], [14.211, 9.8, 0.606], [13.429, 11.191, 9.504], [0.378, 13.896, 11.089], [3.917, 12.805, 4.759]], "Te": [[7.912, 13.976, 11.061], [4.921, 6.963, 1.039], [5.087, 3.412, 9.239], [10.242, 8.25, 4.343], [8.698, 4.381, 0.148], [6.518, 1.354, 5.141], [7.65, 12.398, 13.348], [2.167, 5.326, 9.137], [2.946, 2.296, 3.926], [5.979, 9.749, 10.81], [13.479, 0.634, 7.813], [10.647, 0.832, 13.798], [2.726, 4.514, 13.093], [2.168, 1.832, 13.654], [13.67, 4.405, 14.091], [4.116, 12.99, 10.206], [7.873, 2.63, 9.307], [7.32, 12.509, 3.088], [11.434, 7.519, 13.517], [2.595, 0.223, 7.6], [1.005, 7.608, 11.859], [9.821, 10.101, 1.14], [2.956, 10.137, 2.72], [1.29, 6.261, 2.871]]}}, "structure_relaxed_by_dft": {"cubic_cell_side_angstrom": 14.631, "positions_angstrom": {"As": [[9.529, 6.57, 2.369], [7.623, 13.549, 5.708], [14.311, 2.052, 12.957], [8.642, 6.72, 11.469], [8.499, 7.995, 8.04], [10.14, 7.994, 9.905], [1.469, 11.965, 12.423], [5.092, 4.264, 6.807], [7.469, 5.958, 3.548], [9.721, 11.54, 9.69], [4.571, 7.867, 4.994], [5.191, 7.263, 10.518], [5.362, 4.026, 13.254], [8.349, 8.053, 0.775], [7.845, 1.926, 11.738], [7.235, 6.379, 9.432], [1.711, 2.385, 6.304], [6.393, 9.04, 1.949], [3.647, 7.498, 8.585], [5.439, 6.714, 7.046], [6.903, 8.275, 4.242], [7.448, 8.589, 12.635], [9.154, 14.341, 1.471], [13.601, 7.538, 0.71], [2.676, 4.659, 6.613], [11.149, 12.417, 6.567], [9.833, 13.626, 8.319], [7.287, 2.874, 1.76], [5.522, 12.376, 6.482]], "Sb": [[9.553, 10.404, 12.776], [11.624, 10.304, 8.165], [1.115, 10.035, 9.166], [12.421, 3.454, 8.848], [3.879, 11.931, 0.85], [14.299, 12.05, 3.177], [13.808, 10.339, 12.646], [11.757, 14.492, 9.989], [4.029, 5.728, 3.41], [13.987, 3.522, 4.612], [1.018, 9.116, 5.66], [13.087, 7.372, 3.459], [1.216, 0.434, 2.736], [5.264, 14.446, 8.262], [7.712, 10.556, 8.226], [12.189, 1.291, 5.417], [10.902, 5.67, 6.115], [5.178, 14.589, 3.225], [12.993, 13.938, 0.247], [13.357, 5.967, 11.841], [11.04, 2.911, 1.165], [2.414, 0.706, 10.771], [2.384, 8.413, 0.621]], "Se": [[0.071, 14.085, 4.889], [8.355, 4.864, 5.431], [10.61, 3.004, 6.862], [13.401, 10.346, 4.9], [5.46, 1.841, 12.234], [7.2, 0.785, 0.521], [1.584, 13.002, 14.617], [9.709, 1.486, 3.044], [11.999, 12.241, 13.081], [11.995, 4.897, 3.431], [0.196, 2.803, 10.764], [11.938, 12.798, 2.378], [14.545, 8.173, 7.827], [5.059, 3.419, 0.95], [13.739, 5.017, 6.725], [2.027, 11.108, 6.952], [13.89, 1.838, 1.926], [10.785, 2.185, 10.601], [3.93, 10.154, 13.682], [9.261, 11.083, 5.88], [11.472, 6.26, 8.903], [14.297, 9.872, 0.675], [13.493, 11.408, 9.634], [0.337, 13.871, 11.412], [3.861, 12.996, 4.802]], "Te": [[7.94, 14.001, 11.029], [4.992, 7.003, 1.013], [5.07, 3.53, 9.34], [10.477, 8.369, 4.088], [8.735, 4.299, 0.052], [6.452, 1.355, 5.287], [7.745, 12.499, 13.395], [2.209, 5.324, 9.113], [2.923, 2.315, 3.98], [5.971, 9.754, 10.733], [13.551, 0.868, 7.929], [10.761, 0.765, 13.935], [2.781, 4.434, 13.044], [2.202, 1.804, 13.87], [13.685, 4.332, 14.15], [3.954, 12.862, 10.269], [7.819, 2.681, 9.212], [7.397, 12.689, 3.24], [11.602, 7.465, 13.609], [2.5, 0.214, 7.756], [0.979, 7.631, 11.855], [9.857, 10.153, 0.995], [2.965, 10.142, 2.844], [1.444, 6.026, 2.455]]}}, "run_times": ["melt and quench on a learned NEP in LAMMPS, and an anneal on PET-MAD-S 1.6, 6 runs (99 to 101 atoms): 773 to 1,416 s each on 4 vCPUs (AMD EPYC, Intel Xeon).", "r²SCAN+rVV10 relaxation in VASP, 6 runs (99 to 101 atoms): 360 to 1,486 s each on 16 vCPUs (AMD EPYC, Intel Xeon).", "r²SCAN response to a field in VASP, 4 runs (99 to 101 atoms): 2,487 to 5,585 s each on 16 vCPUs (AMD EPYC, Intel Xeon).", "r²SCAN+rVV10 force constants in VASP, 3 runs (99 to 101 atoms): 615 to 731 s each on 16 vCPUs (AMD EPYC, Intel Xeon).", "r²SCAN+rVV10 elastic constants in VASP, 6 runs (99 to 101 atoms): 670 to 1,680 s each on 16 vCPUs (AMD EPYC, Intel Xeon).", "HSE06 levels in VASP, 4 runs (99 to 101 atoms): 165 to 260 s each on 16 vCPUs (AMD EPYC, Intel Xeon).", "r²SCAN optical spectrum in VASP, 4 runs (99 to 101 atoms): 418 to 687 s each on 16 vCPUs (AMD EPYC, Intel Xeon)."]}